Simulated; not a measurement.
{"formula": "Fe3Sb4O6F6", "space_group": "R3m", "property": "relaxed structure and formation energy", "method": {"name": "r²SCAN+U (U = 2.5 eV on Fe)", "program": "dft", "known_error": "On oxides and halides with a U in our tests, it missed measured formation enthalpies by 0.03 eV per atom and volumes by 1% on average. Its competing phases and elements may have used any of our builds. Put on one zero, their energies agreed within 0.13 meV per atom in nine of ten, but about one magnetic run in fifty ended in another state."}, "notes": ["A learned potential took the relaxation's first steps, and DFT finished it. No distortion of lower symmetry was looked for, except any that an order of spins or orbitals brings, so the crystal may be unstable against one.", "The values with spin–orbit coupling rest on a further run, with no atom moved and the spins started along c. All the others leave it out.", "The hull is built from a list of measured and predicted phases of these elements, in the same method. Most of those were relaxed by a learned potential and then loosely by DFT, which in a few left the potential's cell as it was.", "The energies of the metals with a U, and of O₂, F₂ and Cl₂, each have a shift that is fitted to measured formation enthalpies.", "In our tests on fluorides of Cr and Co, the method favoured the metal's higher valence by about 0.2 eV per metal atom, which bears on the energy above the hull.", "A label such as Sb1 counts that element's sites, in the structure's order.", "Our list of phases has no other structure of this formula, so none was compared.", "Its gap is called direct or indirect in the zone of the magnetic cell, which is twice as large as the crystal's primitive cell and folds its bands.", "In our tests on oxides, the gap in r²SCAN with a U missed measured ones by 0.5 eV on average, and was about as often too wide as too narrow.", "r²SCAN+U can choose the wrong magnetic order, or give one to a crystal that really has none.", "With a U, an order of the d orbitals can distort a crystal far more than it really does."], "caution": "Some of these results are doubtful; see the notes after them.", "values": {"formation_energy_eV_per_atom": -1.982, "energy_above_hull_meV_per_atom": 7, "band_gap_eV": 1.35, "gap_is_direct": true, "least_direct_gap_eV": 1.35, "density_g_per_cm3": 5.04, "volume_Å3_per_atom": 15.01, "magnetic_order": "antiferromagnetic", "kind_of_order_is_decided_in_this_method": true, "net_moment_μB_per_formula_unit": 0.0, "formation_energy_with_spin_orbit_eV_per_atom": -1.974, "band_gap_with_spin_orbit_eV": 1.31, "dimensions_of_bonding": 3, "is_polar": true, "nearest_neighbours_Å": {"Sb–O": 1.98, "Fe–F": 2.07}, "neighbours": {"Fe": "4 F (2 at 2.07 and 2 at 2.08 Å) and 2 O at 2.09 and 2.13 Å [FeF₄O₂ octahedron]", "Sb1": "3 O at 1.98 Å [SbO₃ trigonal pyramid]", "Sb2": "3 O (2 at 1.98 and 1 at 1.99 Å) [SbO₃ trigonal pyramid]", "O1": "2 Sb at 1.98 and 1.99 Å and 1 Fe at 2.09 Å", "O2": "2 Sb at 1.98 Å and 1 Fe at 2.13 Å", "F": "2 Fe at 2.07 and 2.08 Å (177° apart)"}, "shortest_distances_of_other_pairs_Å": {"Fe–Sb": 3.37, "Sb–Sb": 3.69}, "lowest_mixture_of_other_formulas": [{"formula": "Sb2O3", "space_group": "Fd-3m", "share_of_atoms": 0.526, "formation_energy_eV_per_atom": -1.495, "structure_is_from": "the Materials Project"}, {"formula": "FeF2", "space_group": "P4_2/mnm", "share_of_atoms": 0.474, "formation_energy_eV_per_atom": -2.537, "structure_is_from": "the Materials Project"}], "energy_above_that_mixture_meV_per_atom": 7}, "structure": {"cell": {"a": 11.791, "c": 7.104}, "sites": [["Fe", "9b", 0.1654, 0.8346, 0], ["Sb", "3a", 0, 0, 0.9845], ["Sb", "9b", 0.1043, 0.8957, 0.5598], ["O", "9b", 0.0813, 0.9187, 0.8322], ["O", "9b", 0.2519, 0.7481, 0.1675], ["F", "18c", 0.001, 0.2546, 0.1714]], "relaxed_in": "r²SCAN+U (U = 2.5 eV on Fe)", "before_relaxation": {"source": "a calculated one from the Open Quantum Materials Database", "space_group": "I-43m", "cell": {"a": 8.199}, "sites": [["Fe", "6b", 0, 0.5, 0.5], ["Sb", "8c", 0.1619, 0.1619, 0.1619], ["O", "12e", 0.249, 0, 0], ["F", "12d", 0.25, 0.5, 0]]}}, "notes_on_the_results": {"notes": ["The crystal's relaxation began in space group I-43m with 19 atoms in the primitive cell, and didn't keep that symmetry.", "Through its 2 O and 4 F, Fe shares corners with 4 Fe (Fe–F–Fe 177°) and 4 Sb. Through its 3 O, each Sb shares corners with 3 Fe and 3 Sb (Sb–O–Sb 137°).", "The formation energy is relative to Fe's fitted energy, rhombohedral Sb, O₂'s fitted energy and F₂'s fitted energy.", "Occupations of the d shells' natural orbitals, out of 1 for each spin, with U = 2.5 eV on Fe: Fe, majority 1.00 × 3, 0.99 × 2 and minority 0.99, 0.09 × 2, 0.03 × 2.", "The electrons with a U may settle in several states, and this is the lowest that a search found in this cell. The orbitals with a U have less symmetry than the starting structure, and the atoms were free to follow."]}, "run_times": {"relaxation_and_ground_state": ["r²SCAN+U single point (19 atoms, 32 k-points, spin-polarised): 35 s on 4 vCPUs (Intel Xeon).", "r²SCAN+U search for the lowest filling of the orbitals, 3 runs (spin-polarised, light settings): from 37 s (38 atoms, 4 k-points) to 2.0 min (19 atoms, 2×2×2 k-mesh) on 4 vCPUs, summing to 4.2 min.", "r²SCAN+U single point, 10 runs: from 16 s (19 atoms, 32 k-points, light settings) to 43 s (19 atoms, 32 k-points, spin-polarised) on 4 vCPUs, summing to 4.7 min.", "r²SCAN+U single point, 8 runs (38 atoms, spin-polarised, light settings): from 13 s (3×3×3 k-mesh) to 26 s (16 k-points) on 16 vCPUs (AMD EPYC), summing to 2.5 min.", "r²SCAN+U relaxation (19 atoms, 32 k-points, spin-polarised, 6 steps): 37 s on 4 vCPUs (AMD EPYC).", "r²SCAN+U relaxation, 4 runs (spin-polarised): from 22 s (19 atoms, 32 k-points, 7 steps) to 58 s (38 atoms, 80 k-points, 5 steps) on 16 vCPUs (AMD EPYC), summing to 2.2 min.", "r²SCAN+U single point with band energies, 3 runs (38 atoms, spin-polarised): from 26 s (3×3×3 k-mesh, bands at 9 k-points) to 57 s (80 k-points, bands at 27 k-points) on 16 vCPUs (AMD EPYC), summing to 1.9 min.", "r²SCAN+U+SOC single point with band energies (38 atoms, 3×3×3 k-mesh, bands at 9 k-points): 5.3 min on 16 vCPUs (AMD EPYC).", "Together these used 3.8 vCPU-hours."]}}